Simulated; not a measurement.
{"material": "amorphous SiO₂/largely crystalline HfO₂ with an oxide layer of 50% Nd and 50% W", "family": "dipole layers between amorphous silica and largely crystalline hafnia", "design": {"dopant": "W", "codopant": "Nd", "share": 50}, "added_cations_1e14_per_cm2": {"Nd": 3.63, "W": 3.63}, "method": "Learned potentials made this structure. NEP89 quenched the two films, and PET-MAD relaxed them, and then, with every mass set to 25 u, melted the middle of the stack at 5000 K, held it at 3200 K for 4.5 ps, cooled it to 1400 K in 9 ps and then to 100 K, and relaxed it. r²SCAN in our DFT code at 500 eV (PAW, Γ point, dipole correction) then relaxed it for up to 12 steps, towards 0.12 eV/Å. Atoms tagged 0 stayed where the potentials put them, and those tagged 2 moved as one body. The undoped stacks' and crystalline oxides' values were calculated beforehand in our DFT code, with the same PAW files. A threshold shift is the vacuum step of a blank, which is the same stack with a layer of HfO₂, less this stack's. The learned potential is poor for open 4f shells, so it melted La in place of Nd, and only the DFT relaxation tells the two apart. There Nd is trivalent, with its 4f electrons held in the core, so their levels are left out of the gap.", "check_against_measurements": "This method missed its check: for six elements, differences between mean shifts were 0.32 V off, where 0.25 was allowed and predicting no change gives 0.44. That supports a large change's direction, and not its size. The other quantities are unchecked. No measured shift was compared for Nd. No measured shift was compared for W.", "limits": "There is no silicon channel, gate metal or fixed charge, and the layer was put at the interface by hand. The potentials have no explicit long-range electrostatics. PET-MAD's energies favour large dipoles more than r²SCAN's do, so it probably exaggerates differences between layers. The slab's free faces can set its gap. The melt's height is fixed by an assumed volume for each oxide, which the added thickness mostly repeats.", "note": "This is one small glass. Its step scatters from glass to glass by 0.6 to 1.2 V, depending on the layer, so only the mean of many is a prediction. A state's shares are as our DFT code divides it among the atoms, and another division would give other shares.", "caution": "Some of these results are doubtful; see the notes after them.", "zero_of_the_shifts": "The blank only adds HfO₂ to HfO₂, which should shift nothing, yet its vacuum step lies 0.26 ± 0.05 V from that of the stack with no layer, for an unknown cause. So the zero of these shifts is unsure by about that much, and those from the blank were mostly more negative than the measured ones.", "threshold_shift_of_all_cells_V": {"mean": -0.322, "standard_error": 0.081, "cells": 128, "mean_from_the_stack_with_no_layer": -0.058}, "r2SCAN": {"vacuum_step_hafnia_less_silica_eV": -0.395, "slab_gap_eV": 2.721, "highest_filled_state_shares": {"O": 0.95, "Si": 0.0, "Hf": 0.05, "Nd": 0.0, "W": 0.0}, "lowest_empty_state_shares": {"O": 0.37, "Si": 0.01, "Hf": 0.04, "Nd": 0.01, "W": 0.56}, "threshold_shift_V": -0.956, "largest_force_left_eV_per_angstrom": 0.498, "dopants": {"Nd": {"effective_coordination_number": 5.44, "oxygen_bond_angstrom": 2.4, "share_of_its_oxygens_on_Si": 0.23, "share_of_its_oxygens_on_Hf": 0.5}, "W": {"effective_coordination_number": 4.17, "oxygen_bond_angstrom": 1.807, "share_of_its_oxygens_on_Si": 0.18, "share_of_its_oxygens_on_Hf": 0.41}}, "Si_O_Si_bridges": 44, "oxygens_on_one_Si": 8, "O_O_bonds": 0}, "structure_from_the_learned_potentials": {"cell_angstrom": [10.5, 10.5, 30.0], "elements": "O O O O Si O O Si O Si O Si O O O O O Si Si O O Si Si Si O Si O O O Si O O O Si Si O O O Si O Si O O Si O Si O O Si O O O O O Si O O O O O O Si O Si Si O O O Si O O Si O O Hf O O O O O Hf O Hf Hf O O O Hf Hf O Hf Hf O O Hf Hf O O O O O O O O O Hf O O Hf Hf O O O O O O O Hf O O O Hf Hf Hf O Hf Hf O O O Hf O O O Hf O O O Hf O Hf O Hf O O O Nd O O O O O O W O O O W O Nd O W O Nd Nd O W O O O", "tags": "11101010110011101010101001111111010100000111000000000001100111001111000111221212221211212222211111112212122121221211212111211122221221122111212211111111111111111111111111", "positions_angstrom": [[3.386, 5.522, 11.382], [8.107, 8.417, 9.718], [9.992, 2.171, 12.09], [5.884, 2.443, 5.533], [1.011, 2.287, 11.43], [0.564, 1.267, 5.448], [4.861, 1.946, 11.987], [8.22, 1.629, 8.333], [8.477, 5.941, 9.443], [4.399, 5.198, 10.156], [4.979, 0.571, 7.299], [3.121, 4.092, 7.716], [7.41, 2.685, 12.143], [1.276, 6.352, 9.818], [0.249, 8.706, 9.88], [8.508, 2.124, 5.294], [1.175, 6.006, 12.521], [9.2, 8.319, 5.911], [1.418, 7.89, 9.106], [8.0, 7.351, 5.305], [5.66, 1.112, 9.742], [5.835, 0.018, 8.552], [4.028, 3.935, 14.585], [1.862, 1.843, 8.811], [3.276, 1.653, 5.665], [4.386, 7.824, 9.062], [8.503, 2.15, 9.839], [3.325, 4.999, 8.989], [1.4, 3.846, 11.109], [1.747, 5.439, 11.112], [9.131, 4.423, 11.284], [5.115, 6.651, 9.962], [7.012, 6.582, 7.582], [8.407, 5.875, 11.088], [3.934, 6.487, 6.203], [2.937, 8.314, 9.606], [9.583, 1.3, 7.53], [5.411, 6.386, 5.509], [4.66, 1.943, 6.483], [0.157, 7.94, 5.261], [6.974, 6.236, 5.98], [9.22, 9.718, 11.914], [3.227, 2.005, 9.751], [8.731, 2.877, 11.261], [1.915, 0.639, 7.719], [9.534, 1.0, 5.927], [1.792, 3.168, 7.848], [2.84, 7.321, 5.344], [8.152, 7.243, 8.542], [7.395, 0.229, 8.145], [2.162, 9.77, 5.458], [4.149, 7.168, 7.645], [7.429, 4.682, 5.662], [3.195, 5.057, 6.428], [1.643, 8.293, 5.841], [6.56, 1.372, 14.067], [7.004, 5.927, 11.859], [9.048, 9.944, 5.66], [7.467, 2.858, 7.575], [7.213, 9.396, 15.142], [5.203, 3.801, 10.274], [6.063, 2.454, 12.964], [4.41, 3.12, 7.572], [1.981, 0.748, 6.074], [4.698, 2.22, 10.39], [0.759, 1.639, 9.947], [5.416, 9.053, 8.998], [2.028, 1.43, 12.33], [7.337, 3.072, 5.967], [9.196, 7.953, 7.514], [1.437, 8.235, 7.438], [9.367, 8.558, 10.808], [4.357, 3.836, 16.156], [0.524, 8.41, 21.133], [2.131, 0.512, 24.311], [0.379, 6.91, 24.735], [3.569, 0.284, 19.81], [2.135, 9.759, 22.726], [7.403, 3.616, 20.922], [5.632, 9.766, 22.723], [9.13, 0.513, 24.309], [5.632, 7.239, 22.924], [7.126, 2.255, 18.461], [5.631, 0.516, 24.307], [1.063, 1.308, 17.357], [7.209, 6.553, 17.583], [5.631, 1.989, 22.917], [5.562, 9.968, 20.573], [7.383, 8.353, 23.207], [7.382, 4.47, 24.68], [5.631, 5.765, 24.312], [0.383, 3.098, 23.209], [3.883, 4.47, 24.683], [0.351, 3.349, 21.05], [0.08, 7.537, 19.361], [5.738, 0.18, 15.372], [3.872, 3.13, 21.077], [5.992, 6.121, 15.26], [5.448, 3.742, 13.72], [5.55, 3.583, 18.723], [0.382, 4.468, 24.68], [9.132, 7.234, 22.914], [2.297, 7.881, 19.222], [7.385, 6.913, 24.734], [6.01, 6.162, 19.928], [7.382, 3.102, 23.206], [2.132, 7.231, 22.921], [9.894, 9.837, 16.174], [3.88, 8.351, 23.211], [9.23, 4.421, 20.446], [7.382, 9.72, 24.682], [0.38, 9.718, 24.677], [0.303, 6.873, 17.463], [2.132, 1.981, 22.919], [8.947, 6.389, 20.092], [3.67, 5.636, 20.62], [3.88, 6.911, 24.739], [5.453, 4.374, 20.618], [9.133, 1.984, 22.919], [7.152, 8.716, 21.031], [0.698, 9.796, 19.043], [2.171, 4.245, 20.597], [3.881, 3.102, 23.208], [4.177, 7.164, 19.416], [2.969, 2.736, 14.276], [2.215, 9.475, 20.555], [2.131, 5.762, 24.312], [5.631, 4.517, 22.725], [3.881, 1.661, 24.735], [3.883, 9.72, 24.684], [5.765, 5.218, 16.962], [7.38, 1.663, 24.732], [9.129, 9.762, 22.724], [3.955, 8.534, 21.105], [7.396, 7.59, 19.368], [9.132, 4.511, 22.723], [0.382, 1.66, 24.738], [6.08, 1.158, 17.067], [1.749, 5.434, 17.635], [5.576, 8.66, 18.968], [9.131, 5.764, 24.306], [4.226, 10.331, 13.642], [0.382, 8.348, 23.206], [2.134, 4.51, 22.728], [8.842, 3.636, 18.598], [0.394, 4.051, 17.06], [8.811, 7.546, 16.138], [9.329, 2.331, 15.504], [1.862, 5.834, 15.673], [8.958, 8.534, 18.458], [2.516, 3.762, 18.671], [0.877, 5.572, 19.65], [8.858, 1.039, 18.276], [9.175, 3.79, 16.499], [3.082, 7.864, 13.86], [1.313, 0.09, 14.446], [9.356, 7.112, 11.592], [10.305, 0.164, 17.717], [9.078, 5.204, 15.459], [9.252, 0.226, 13.936], [0.321, 7.728, 14.461], [1.757, 6.748, 14.129], [3.504, 5.302, 13.946], [5.329, 6.603, 13.256], [3.675, 1.911, 17.97], [3.944, 6.081, 17.734], [2.828, 0.871, 14.064], [3.662, 0.768, 15.824], [6.38, 1.09, 19.872], [7.256, 3.699, 16.749]]}, "structure_after_r2SCAN": {"cell_angstrom": [10.5, 10.5, 30.0], "elements": "O O O O Si O O Si O Si O Si O O O O O Si Si O O Si Si Si O Si O O O Si O O O Si Si O O O Si O Si O O Si O Si O O Si O O O O O Si O O O O O O Si O Si Si O O O Si O O Si O O Hf O O O O O Hf O Hf Hf O O O Hf Hf O Hf Hf O O Hf Hf O O O O O O O O O Hf O O Hf Hf O O O O O O O Hf O O O Hf Hf Hf O Hf Hf O O O Hf O O O Hf O O O Hf O Hf O Hf O O O Nd O O O O O O W O O O W O Nd O W O Nd Nd O W O O O", "tags": "11101010110011101010101001111111010100000111000000000001100111001111000111221212221211212222211111112212122121221211212111211122221221122111212211111111111111111111111111", "positions_angstrom": [[3.35, 5.566, 11.358], [8.072, 8.446, 9.669], [9.911, 2.211, 12.06], [5.884, 2.443, 5.533], [0.915, 2.319, 11.36], [0.564, 1.267, 5.448], [4.786, 1.858, 11.975], [8.22, 1.629, 8.333], [8.361, 5.96, 9.515], [4.401, 5.201, 10.172], [4.979, 0.571, 7.299], [3.121, 4.092, 7.716], [7.343, 2.51, 12.266], [1.251, 6.324, 9.715], [0.22, 8.668, 9.896], [8.508, 2.124, 5.294], [1.092, 6.089, 12.382], [9.2, 8.319, 5.911], [1.397, 7.884, 9.097], [8.0, 7.351, 5.305], [5.652, 1.121, 9.729], [5.835, 0.018, 8.552], [3.822, 3.77, 14.578], [1.862, 1.843, 8.811], [3.276, 1.653, 5.665], [4.366, 7.823, 9.068], [8.422, 2.177, 9.853], [3.336, 4.976, 8.998], [1.314, 3.879, 11.047], [1.714, 5.458, 11.041], [8.878, 4.451, 11.391], [5.109, 6.646, 9.935], [7.012, 6.582, 7.582], [8.202, 5.93, 11.17], [3.934, 6.487, 6.203], [2.914, 8.302, 9.617], [9.583, 1.3, 7.53], [5.411, 6.386, 5.509], [4.66, 1.943, 6.483], [0.157, 7.94, 5.261], [6.974, 6.236, 5.98], [9.118, 9.783, 11.816], [3.209, 1.992, 9.745], [8.585, 2.886, 11.3], [1.915, 0.639, 7.719], [9.534, 1.0, 5.927], [1.792, 3.168, 7.848], [2.84, 7.321, 5.344], [8.152, 7.243, 8.542], [7.395, 0.229, 8.145], [2.162, 9.77, 5.458], [4.149, 7.168, 7.645], [7.429, 4.682, 5.662], [3.195, 5.057, 6.428], [1.643, 8.293, 5.841], [6.37, 1.022, 14.028], [6.805, 6.028, 11.951], [9.048, 9.944, 5.66], [7.467, 2.858, 7.575], [6.488, 8.852, 15.212], [5.172, 3.786, 10.329], [5.945, 2.252, 13.051], [4.41, 3.12, 7.572], [1.981, 0.748, 6.074], [4.673, 2.197, 10.404], [0.692, 1.673, 9.88], [5.39, 9.058, 8.989], [1.91, 1.42, 12.211], [7.337, 3.072, 5.967], [9.196, 7.953, 7.514], [1.437, 8.235, 7.438], [9.301, 8.573, 10.786], [3.954, 3.662, 16.178], [0.0, 8.361, 20.924], [1.562, 0.418, 24.14], [-0.19, 6.817, 24.564], [3.108, 0.201, 19.598], [1.566, 9.665, 22.556], [6.818, 3.527, 20.837], [5.063, 9.672, 22.552], [8.561, 0.419, 24.138], [5.063, 7.145, 22.753], [6.635, 2.04, 18.345], [5.062, 0.422, 24.136], [0.728, 1.23, 17.004], [6.965, 6.32, 17.387], [5.062, 1.895, 22.746], [5.061, 9.787, 20.407], [6.814, 8.259, 23.036], [6.813, 4.377, 24.509], [5.062, 5.672, 24.141], [-0.186, 3.004, 23.038], [3.314, 4.376, 24.513], [-0.208, 3.288, 20.873], [-0.39, 7.438, 19.166], [5.31, -0.113, 15.303], [3.312, 3.036, 20.922], [5.44, 5.872, 15.367], [5.307, 3.502, 13.85], [5.002, 3.279, 18.636], [-0.187, 4.374, 24.509], [8.563, 7.14, 22.743], [1.774, 7.912, 19.032], [6.816, 6.819, 24.563], [5.435, 5.867, 19.337], [6.813, 3.009, 23.035], [1.563, 7.138, 22.75], [9.419, 9.785, 15.901], [3.311, 8.257, 23.04], [8.628, 4.318, 20.327], [6.813, 9.627, 24.511], [-0.189, 9.624, 24.507], [-0.082, 6.789, 17.263], [1.563, 1.888, 22.748], [8.455, 6.279, 19.928], [3.185, 5.552, 20.502], [3.31, 6.817, 24.568], [4.878, 4.247, 20.459], [8.564, 1.891, 22.748], [6.577, 8.46, 20.86], [0.175, 9.825, 18.825], [1.621, 4.15, 20.428], [3.312, 3.008, 23.038], [3.581, 7.062, 19.238], [2.804, 2.522, 14.248], [1.686, 9.452, 20.37], [1.562, 5.668, 24.141], [5.062, 4.423, 22.554], [3.312, 1.568, 24.564], [3.314, 9.626, 24.513], [5.331, 5.05, 17.098], [6.812, 1.569, 24.562], [8.56, 9.668, 22.553], [3.394, 8.445, 20.932], [6.913, 7.423, 19.111], [8.564, 4.417, 22.552], [-0.188, 1.566, 24.567], [5.592, 0.932, 16.974], [1.225, 5.23, 17.444], [5.054, 8.476, 18.787], [8.562, 5.67, 24.135], [3.88, 10.188, 13.436], [-0.186, 8.254, 23.035], [1.565, 4.416, 22.557], [8.159, 3.568, 18.527], [-0.284, 3.9, 17.091], [8.425, 7.452, 16.0], [8.881, 2.327, 15.229], [1.29, 5.282, 15.416], [8.462, 8.405, 18.254], [1.97, 3.574, 18.53], [0.479, 5.547, 19.474], [8.501, 1.094, 17.914], [8.59, 3.701, 16.335], [2.874, 7.649, 14.235], [0.897, 0.017, 14.142], [9.203, 7.154, 11.615], [9.923, 0.156, 17.414], [8.566, 5.124, 15.318], [9.15, 0.413, 13.734], [0.057, 7.503, 14.466], [1.485, 6.548, 14.138], [3.262, 5.076, 13.848], [5.016, 6.558, 13.407], [3.198, 1.776, 17.773], [3.265, 5.951, 17.6], [2.524, 0.707, 13.96], [3.226, 0.435, 15.729], [6.074, 0.838, 19.787], [6.705, 3.511, 16.597]]}, "notes_on_the_results": {"known_limit": "Where our DFT code holds a lanthanide's 4f shell in the core, it uses pslibrary's PAW files with an added f projector. That projector was set by agreement with VASP, so a repeat in VASP isn't wholly independent. "}, "run_times": ["melt and quench of 2 cells with the learned potential PET-MAD, 64 runs (170 atoms): 2,180 to 5,684 s each on 4 vCPUs (AMD EPYC, Intel Xeon).", "r²SCAN relaxation in our DFT code, 128 runs (170 atoms): 143 to 1,262 s each on 16 vCPUs (AMD EPYC, Intel Xeon).", "HSE06 single point in our DFT code, 4 runs (170 atoms): 430 to 771 s each on 16 vCPUs (AMD EPYC, Intel Xeon)."]}